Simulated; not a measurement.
{"formula": "ScGeSbO6", "space_group": "P4_2nm", "property": "point defect", "of": {"defect": "Si on Sb's site"}, "method": {"name": "r²SCAN supercell at one k-point, searched from several starting structures in PBEsol, relaxed in VASP, given its energies by single points in our DFT code, corrected for its size, and set against HSE06's band edges", "program": "VASP 6.6.1 for the supercells' structures, with our DFT code for their energies, our DFT code for the band edges and the permittivity, and pydefect 0.10.1 for the correction", "known_error": "Twenty-four acceptors' levels were 0.26 eV from measured ones on average, and mostly too deep, and localised holes were up to 0.8 eV too deep; formation energies were 0.5 eV off for Schottky and Frenkel pairs, nearly all in halides, and a like calculation of neutral oxygen vacancies was 0.8 eV off. All those tests but the oxygen vacancies' had VASP's energies for the supercells, and not our DFT code's. The cells weren't relaxed again in our DFT code, which would usually change the energies only slightly. A capture's relaxation and emission peak are more sensitive to that."}, "notes": ["Charges from +1 to −1 were calculated, in a supercell of 90 atoms whose images lie 10.3 Å apart. There, at one mean-value k-point, away from Γ, VASP relaxed ten defect structures with PBEsol, and then, with r²SCAN, the best at each charge that the defect held. A relaxation stops, often at its first step in the second functional, once it is predicted to gain under 4 meV more in the first or 8 meV in the second, and that gain is counted. One that runs out of steps may have up to 50 meV left. The size correction (after Kumagai and Oba) uses a static permittivity of 12.4 to 14.9 by axis.", "O₂ is taken as no richer than at 1000 K and 1 bar, and all else is at 0 K.", "The remaining notes are on the crystal's structure and ground state.", "The gap in r²SCAN is typically 20 to 30% too narrow, by our tests."], "caution": "Some of these results are doubtful; see the notes after them.", "structure": {"cell": {"a": 4.631, "c": 9.16}, "sites": [["Sc", "2a", 0, 0, 0], ["Ge", "2a", 0, 0, 0.332], ["Sb", "2a", 0, 0, 0.6668], ["O", "4c", 0.184, 0.184, 0.4934], ["O", "4c", 0.1955, 0.1955, 0.1784], ["O", "4c", 0.2069, 0.2069, 0.8257]], "relaxed_in": "r²SCAN", "starting_structure": "a calculated one from the Alexandria database"}, "values": {"host_band_gap_eV": 3.79, "stable_charges": [0, -1], "further_charges_may_be_stable": true, "transition_levels": [{"charges": "0/-1", "above_valence_band_eV": 1.17, "below_conduction_band_eV": 2.62, "kind": "hole localised at the defect"}], "formation_energy_with_fermi_level_at_valence_band_top_eV": {"+1": null, "0": 2.98, "-1": 4.15}, "formation_energy_with_fermi_level_in_mid_gap_eV": 2.26, "growth_for_these_energies": {"favours_the_defect": "most", "chemical_potentials_from_elements_at_0_K_eV": {"Si": -6.86, "Sb": -2.73}, "in_equilibrium_with": ["the phases into which the crystal would decompose, in its place", "O₂ gas at 1000 K and 1 bar", "solid ScSbO₄ from OQMD", "solid Sc₂Si₂O₇ from the Materials Project"]}, "unpaired_electrons": {"0": 1, "-1": 0}, "capture_of_a_carrier": {"charge_before": 0, "captures": "electron", "zero_phonon_line_eV": 2.62, "relaxation_energy_eV": 1.22, "mean_phonon_energy_meV": 65, "huang_rhys_factor": 18.8, "classical_barrier_to_nonradiative_capture_eV": 0.4, "emission_peak_if_radiative_eV": 1.4, "emission_width_at_300_K_eV": 0.72}}, "ground_state": {"method": "r²SCAN", "program": "our DFT code", "energy_above_hull_meV_per_atom": 48, "magnetic_order": "none"}, "notes_on_the_results": {"notes": ["Aligned by the mean electrostatic potential, HSE06's valence-band top lies 0.85 eV below r²SCAN's, and its conduction-band bottom 0.33 eV above r²SCAN's, whose gap is 2.61 eV with the supercell's settings. These values leave out spin–orbit coupling, which hardly changes the ground state's gap. Unless it is said below, a deep level stays put while those edges move, so its depth changes by that edge's shift.", "The formation energies and levels are from single points in our DFT code with r²SCAN, at the same k-point, on the structures that VASP relaxed: the perfect cell's and the defect's at charges of +1, 0 and −1, and also as the trapped hole distorts it. The elements' energies are our DFT code's too, as the chemical potentials are. The structures, the spins, the orbitals that decide which states count and the relaxation that follows a capture are VASP's. So are r²SCAN's own gap and band edges above, and the energy by which the perfect crystal traps a carrier, which therefore compares only roughly with the energies here.", "At the level (0/−1) the hole is localised on a single O (one with 1 Ge, 1 Sc and 1 Si neighbours). Its energy is taken from the orbital that it empties, in the distorted cell with that orbital filled, since r²SCAN would spread it out, and moves with the valence-band top from r²SCAN to HSE06. It isn't known whether the defect can turn positive, since no starting structure put a second hole into the first one's distortion.", "At a charge of −1, it has 6 O at 1.82 to 1.88 Å, where Sb had 6 O at 1.99 Å. At a charge of 0 the defect has the localised hole. 72% of its orbital is on one O, with 17% in all on two more O nearby. The first O's bond to Si, of 1.82 Å, lengthens by 0.04 Å, its bond to Ge, of 1.92 Å, lengthens by 0.18 Å, and its bond to Sc, of 2.07 Å, lengthens by 0.18 Å.", "At a charge of +1 it or the atoms near it can rearrange, but the best such structure that was found didn't come out stable: it has 6 O at 1.71 to 1.92 Å, where Sb had 6 O at 1.99 Å, and lies 0.3 Å off the site.", "These energies put the crystal 36 meV per atom above its competing phases of other formulas, so it is taken as level with them, which narrows the chemical potentials' range or fixes them.", "At a charge of 0 the defect can capture an electron from the conduction-band bottom, which frees 2.62 eV. The atoms then move, by 2.1 amu^½ Å in mass-weighted distance, and give 1.22 eV to phonons, so the emission peaks at 1.40 eV. Of that relaxation, 0.33 eV is the correction for the cell's size, mostly for the ions' polarisation beyond it. The motion and its forces are only those within the cell. By the forces that set off that motion, the phonons' mean energy is 65 meV, and so the Huang–Rhys factor is 19. That makes the band 0.66 eV wide at half its height in the cold, and 0.72 eV at 300 K. The two states' parabolas cross 0.40 eV up, which is the classical barrier to capture without light. Any error in HSE06's gap passes into these energies. Stiff modes rule the phonons' mean energy, so the Huang–Rhys factor is a lower bound. In our tests in GaN, this method's emission peaks were 0.15 to 0.9 eV too low.", "By this method a hole also traps itself in the perfect crystal, by 0.27 eV, so no more than the rest of its depth binds it to the defect.", "Only the nearest neighbours are listed, so longer bonds may be left out. HSE06 often makes so wide a gap too narrow, by a few tenths of an eV or, in the widest, by over 2 eV, so levels may lie further from one edge or both than is given, and one just inside the true gap may be missed. The edges' error also passes into the formation energies of charged states, and of those with a shallow or localised carrier.", "With two or more holes, this defect may have a lower structure than the search found, since two O atoms can then bond, and not every pair was tried. So the values that this is likeliest to change aren't given, and the others are for the structures that were found.", "The remaining notes are on the crystal's structure and ground state.", "The crystal lies 48 meV per atom above another structure of this formula, one from our own calculations in space group P321."]}, "run_times": {"this_property": ["Our DFT code, r²SCAN single point (18 atoms, 75 k-points): 6 s on 4 vCPUs (AMD EPYC).", "Our DFT code, HSE06 single point (18 atoms, 75 k-points): 30 s on 16 vCPUs (AMD EPYC).", "Our DFT code, r²SCAN single point with band energies (18 atoms, 128 k-points, bands at 4 k-points): 9 s on 4 vCPUs (AMD EPYC).", "Our DFT code, r²SCAN DFPT Γ-point phonons, permittivity and Born charges with their ground state (18 atoms, 64 k-points, further k-points of its own for the field's response): 41 s on 16 vCPUs (AMD EPYC).", "pydefect, finite-size charge corrections, 18 runs: 2 to 4 s each on 4 vCPUs, summing to 42 s.", "Our DFT code, r²SCAN single point, 5 runs (90 atoms, 1 k-point): from 31 s to 1.8 min (spin-polarised) on 4 vCPUs (Intel Xeon), summing to 5.0 min.", "Our DFT code, r²SCAN single point with band energies (18 atoms, 128 k-points, bands at 15 k-points): 29 s on 4 vCPUs (Intel Xeon).", "Its runs, timed or not, include those on the perfect crystal, and any on an element, but not those behind its hull of competing phases."]}}